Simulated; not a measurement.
{"step": "Co(EtCp)2* + H* → Co(EtCp)* + EtCpH*", "abbreviations": {"EtCpH": "1-ethylcyclopentadiene, C7H10", "EtCp": "ethylcyclopentadienyl, C7H9"}, "face": "CoSi₂(111)", "about": "Part of a network of reactions for the thermal atomic layer deposition of CoSi2 on itself. The slab was cut from the crystal at rev-vdW-DF2's lattice (a = 5.349 Å), and is 10.7 Å thick, with its lowest 50% of atoms held and Si outermost. In rev-vdW-DF2 it had the lowest surface energy of 18 endings of 9 low-index faces that aren't polar, each in its smallest cell, at chemical potentials midway between those of the film's equilibria with its two neighbouring solids. In rev-vdW-DF2's tests of this slab with Cl, CO and an adatom, a finer k-mesh than the energies' moved an energy of adsorption by up to 0.02 eV (1.6%), a wider cell (where the site was the same) by 0.01 eV (1.2%), and more held layers by 0.09 eV (7.5%), where the percentages are of those energies' mean size.", "method": "Plane-wave PAW DFT in our DFT code. rev-vdW-DF2 made the structures and vibrations, from starts that learned potentials proposed, and r²SCAN+rVV10, optB88-vdW and RPBE are single points on those structures. optB88-vdW is close kin to rev-vdW-DF2, so their agreement shows little, and RPBE has no dispersion, so it binds large fragments too weakly. A star marks what is adsorbed. Each fragment is alone in its cell on a clean face, where a film that grows is crowded and rough. Energies are electronic, with no zero-point energy unless they say so. The slab is Co48Si96, with its lowest 72 atoms held, in a cell of 1.49 nm² by 30 Å, with a dipole correction. Its k-mesh is 2×2 shifted for structures and 3×3 shifted for energies, which are extrapolated from a Gaussian smearing of 0.2 eV. Each energy had a search for lower electronic states. rev-vdW-DF2's also tested for a magnet, and the other methods have spin only where it found one. Wavenumbers are with the slab held still, so by the reduced mass the stretch of a bond to one of its atoms is too low, by up to about half where that atom is much the lighter. Reactants and products are each at their lowest found, and apart, from runs that aren't among those timed here. For a metal complex that any cycle doses, a whole silane, H2, O2, O3 and N2O, that is only among the forms in which it lands from the gas. Atoms count as bonded within 1.22 times the sum of their covalent radii plus 0.1 Å, and hollows of different stacking aren't told apart.", "search": "The learned potential PET-MAD began 64 scans, and refined the lowest. Another learned potential climbed from 32 copies of the lowest tops. DFT tried 4 of the lowest paths, and a lower one may exist. Moves between sites and conformers are taken to be faster than the step. One calculator jumped between all these structures, which is the likely cause of any warning on its trajectory's energy.", "known_errors": ["Against 15 barriers of small molecules on Ru, Rh, Ir and NiAl, derived from measurements (three are those of functionals that match molecular beams, one of them RPBE), the mean absolute error was 0.41 eV (46% of the mean size) in rev-vdW-DF2, 0.50 (55%) in r²SCAN+rVV10, 0.35 (39%) in optB88-vdW and 0.16 (18%) in RPBE. On average rev-vdW-DF2 put the 7 from the gas 0.56 eV (77%) too low, the 5 splittings on the surface 0.29 eV (31%) too low and the 3 recombinations 0.28 eV (22%) too high. In rev-vdW-DF2, 29 differences between them of over 0.2 eV (0.87 on average) were 58% off, and 86% had the right sign. So rev-vdW-DF2 missed our pass mark (0.2 eV and 25%, with differences under 50% off and 85% right in sign). RPBE met it. Trends between faces are barely tested. No measured case had a halogen, a precursor or a large ligand, or was on Mo or a silicide.", "In all 26 whole reactions that were checked against tabulated enthalpies (of metal halides, carbonyls and RuO₄), all four methods put the way from the gaseous precursor to the film too far uphill, by a mean 1.6 to 1.9 eV a molecule (47% to 57% of the mean size). Their spread doesn't show this error, and how it's shared among the steps is unknown.", "A random 162 steps were searched again on PET-MAD alone, about three times as hard and from another seed. In rev-vdW-DF2 its top was over 0.1 eV lower (about 14% of a typical barrier) in 24, and that much higher in 11. Only 10 of the lower ones were converged saddles that lead to the products, and those were at most 0.5 eV lower.", "As a test of the program alone, VASP made r²SCAN+rVV10 single points on the same structures for 1099 steps of smaller fragments without spin. Its barriers differed from our DFT code's by a mean 0.004 eV (0.6% of their mean size), and by at most 0.03."], "outcome": "On the lowest proposed path DFT couldn't converge this step's saddle, so the barrier is only an estimate, which may be too high or too low. The top is no stationary point: DFT relaxed it with its reacting coordinates held where PET-MAD's path was highest, and with springs on any other bond within the adsorbate that was about to part. Its distances from the slab were held too, as a first relaxation slid away from that point or was otherwise unsound. ", "reaction_energy_eV": {"rev-vdW-DF2": -1.4, "r²SCAN+rVV10": -1.51, "optB88-vdW": -1.16, "RPBE": -0.52, "range": "0.99 eV, 86% of their mean size (0.35 eV without RPBE)", "signs": "agree"}, "in_rev-vdW-DF2": {"apart": {"Co(EtCp)2*": "no bond to the slab", "H*": "H to 1 Co and 1 Si", "Co(EtCp)*": "Co to 3 Co and 4 Si", "EtCpH*": "C to 1 Si (×2); C to 1 Co (×2)"}, "at_the_top": {"bonds_to_the_slab_Å": {"C30–Si(s)": [1.96], "H34–Co(s)": [1.61], "H34–Si(s)": [1.84]}, "own_bonds_Å": {"C2–C6": 1.53, "Co1–C9": 2.1, "C6–C9": 1.5, "Co1–C10": 2.09, "C9–C10": 1.44, "Co1–C12": 2.05, "C10–C12": 1.43, "Co1–C14": 2.04, "C12–C14": 1.44, "Co1–C16": 2.07, "C9–C16": 1.44, "C14–C16": 1.42, "C18–C22": 1.53, "C22–C25": 1.5, "C25–C26": 1.43, "Co1–C28": 2.03, "C26–C28": 1.4, "Co1–C30": 2.09, "C28–C30": 1.5, "Co1–H31": 1.77, "C30–H31": 1.17, "C25–C32": 1.39, "C30–C32": 1.49}, "bader_charge_e": -0.45, "bader_charges_e": {"Co1": 0.65, "C2": 0.02, "C6": 0.06, "C9": -0.09, "C10": -0.11, "C12": -0.1, "C14": -0.12, "C16": -0.12, "C18": 0.03, "C22": 0.06, "C25": -0.01, "C26": -0.06, "C28": -0.14, "C30": -0.61, "C32": -0.08}, "work_function_eV": {"clean": 5.15, "with_it": 3.98}, "d_band_centre_of_the_bonded_atoms_when_clean_eV": -1.25, "moment_of_the_cell_μB": 1.24, "largest_move_of_a_slab_atom_Å": 0.11, "wavenumbers_cm-1": "79i 29 33 38 48 64 76 85 90 99 123 125 144 170 186 222 233 255 277 322 356 369 410 420 456 496 533 547 560 617 628 635 704 746 755 767 771 781 792 797 825 833 868 870 877 888 905 929 965 993 1012 1026 1031 1039 1042 1044 1050 1059 1061 1165 1178 1188 1213 1218 1243 1248 1279 1306 1330 1333 1350 1364 1366 1376 1394 1409 1413 1418 1436 1442 1445 1445 1450 1512 2383 2882 2892 2926 2933 2933 2938 2993 2994 3011 3015 3086 3102 3103 3115 3126 3135 3145"}}, "notes": ["Co(EtCp)2* is taken as it lands from the gas, with no full bond from its Co to the slab. A form with one may be much lower, and may be the one in which it lands on another face.", "Whatever has over nine atoms other than H is in a wider cell than the rest. Each energy is taken against its own cell's clean slab."], "run_times": ["a search for a fragment's poses with the learned potential PET-MAD (177 atoms): 1,733 s on 16 vCPUs (AMD EPYC).", "a search for a step's saddles with the learned potential PET-MAD (178 atoms): 10,014 s on 16 vCPUs (AMD EPYC).", "rev-vdW-DF2 search for a saddle and its ends in our DFT code, with the learned potential PET-MAD choosing the steps (178 atoms): 20,550 s on 16 vCPUs (AMD EPYC).", "rev-vdW-DF2 relaxation of a slab in our DFT code (144 atoms): 66 s on 16 vCPUs (AMD EPYC).", "rev-vdW-DF2 single point on a slab in our DFT code, with a search for lower electronic states, 2 runs (144 atoms): 41 to 635 s each on 16 vCPUs (AMD EPYC).", "r²SCAN+rVV10 single point on a slab in our DFT code, with a search for lower electronic states (144 atoms): 256 s on 16 vCPUs (AMD EPYC).", "optB88-vdW single point on a slab in our DFT code, with a search for lower electronic states (144 atoms): 76 s on 16 vCPUs (AMD EPYC).", "RPBE single point on a slab in our DFT code, with a search for lower electronic states (144 atoms): 65 s on 16 vCPUs (AMD EPYC).", "searches for saddles and their ends with a learned potential, and not DFT (178 atoms): 55 s on one shared H100.", "rev-vdW-DF2 relaxation of a held top in our DFT code, with the learned potential PET-MAD choosing the steps (178 atoms): 279 s on 16 vCPUs (AMD EPYC).", "rev-vdW-DF2 single point on a slab in our DFT code, with a search for lower electronic states (178 atoms): 450 s on 32 vCPUs (Intel Xeon).", "r²SCAN+rVV10 single point on a slab in our DFT code, with a search for lower electronic states (178 atoms): 1,580 s on 32 vCPUs (Intel Xeon).", "optB88-vdW single point on a slab in our DFT code, with a search for lower electronic states (178 atoms): 1,439 s on 32 vCPUs (Intel Xeon).", "RPBE single point on a slab in our DFT code, with a search for lower electronic states (178 atoms): 411 s on 32 vCPUs (Intel Xeon).", "rev-vdW-DF2 force constants of an adsorbate by finite differences in our DFT code, 6 runs (178 atoms): 1,742 to 2,692 s each on 16 vCPUs (AMD EPYC, Intel Xeon)."]}